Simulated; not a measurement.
{"formula": "HfPt", "space_group": "Cmcm", "property": "the formation energy and the cohesive energy", "method": {"name": "the RPA on formation and cohesion, starting from the crystal as relaxed in r²SCAN", "program": "VASP 6.6.1", "as_run": ["VASP calculated the energy by the RPA, with exact exchange, on r²SCAN's orbitals, for the structure that r²SCAN relaxed, and moved no atom."], "by_quantity": ["formation energy, cohesive energy: RPA"], "in_general": "Exact exchange plus correlation in the random-phase approximation (RPA), on r²SCAN's orbitals, for the relaxed crystal, its elements and most free atoms, without vibrations. It takes metals and magnets. In our tests it missed 41 measured formation enthalpies by 0.05 eV per atom on average, and r²SCAN by 0.07. Twelve light insulators' cohesive energies were 0.1 to 0.4 eV per atom below the measurements in Goldzak et al. (2022). VASP gives the exchange and correlation energies. In a second check, our DFT code repeats them for the crystal and most elements, but no free atom. Our own scripts combine and extrapolate runs with several cutoffs, k-meshes, boxes and frozen cores.", "caveats": ["The error is judged from the changes with the k-mesh and from tests against a second program. The cohesive energy's error also has an allowance for the free atoms, which is largest, and partly a guess, for an open d shell. Both errors leave out the RPA's own error.", "The RPA's orbitals, r²SCAN's and not PBEsol's, were chosen here partly because they matched measured energies and volumes slightly better, in tests that may have included this crystal."]}, "notes": ["VASP calculated the energy by the RPA, with exact exchange, on r²SCAN's orbitals, for the structure that r²SCAN relaxed, and moved no atom.", "The error is judged from the changes with the k-mesh and from tests against a second program. The cohesive energy's error also has an allowance for the free atoms, which is largest, and partly a guess, for an open d shell. Both errors leave out the RPA's own error. The calculations went as far as 100 k-points for HfPt, with reduced cutoffs on the finest mesh."], "structure": {"cell": {"a": 3.381, "b": 10.321, "c": 4.277}, "sites": [["Hf", "4c", 0, 0.1421, 0.25], ["Pt", "4c", 0, 0.4074, 0.25]], "relaxed_in": "r²SCAN", "starting_structure": "a calculated one from the Materials Project"}, "values": {"formation_energy_by_the_RPA_in_eV_per_atom": -1.14, "cohesive_energy_by_the_RPA_in_eV_per_atom": 7.11}, "notes_on_the_results": {"notes": ["Formation energy by the RPA: −1.14 ± 0.03 eV per atom, from hcp Hf (space group P6_3/mmc) and fcc Pt (space group Fm-3m), whose energies were found beforehand. Solid Hf and Pt are as r²SCAN+rVV10 relaxed them.", "r²SCAN itself gives a formation energy of −1.221 eV per atom.", "Cohesive energy by the RPA: 7.11 ± 0.19 eV per atom, from free atoms, without zero-point motion. For comparison, it gives 6.3 ± 0.3 for hcp Hf and 5.6 ± 0.3 for fcc Pt, in eV per atom.", "r²SCAN itself gives a cohesive energy of 7.24 eV per atom. All of these leave out spin–orbit coupling, which lowers a free atom of Hf or Pt, whose shell is open. That alone would make a measured cohesive energy lower."], "on_the_method": {"uncertainty_of_the_calculation": {"formation energy": "0.03 eV per atom", "cohesive energy": "0.19 eV per atom"}}}, "run_times": {"this_calculation": ["Choice of k-meshes: 1 s on 4 vCPUs (AMD EPYC).", "VASP, r²SCAN ground state (4 atoms, 18×18×18 k-mesh): 6.0 min on 16 vCPUs (AMD EPYC).", "VASP, RPA@r²SCAN total energy with its ground state (4 atoms, 18 k-points, 400 eV cutoff, all bands, 267 eV response cutoff): 7.3 min on 32 vCPUs (Intel Xeon).", "VASP, RPA@r²SCAN total energy at reduced cutoffs with its ground state, 2 runs (4 atoms, 320 eV cutoff, bands to 199 eV, 135 eV response cutoff): 2.4 min (18 k-points) and 6.1 min (48 k-points) on 16 vCPUs (Intel Xeon).", "VASP, RPA@r²SCAN total energy at reduced cutoffs with its ground state (4 atoms, 100 k-points, 320 eV cutoff, bands to 199 eV, 135 eV response cutoff): 8.6 min on 32 vCPUs (AMD EPYC).", "Together these used 12 vCPU-hours."]}}